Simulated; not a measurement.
{"formula": "LiSO3Br", "space_group": "C2/m", "property": "orbital make-up of the electronic states", "method": {"name": "r²SCAN+rVV10, with Löwdin's projections of the states", "program": "our DFT code", "known_error": "In our tests on 61 crystals, our DFT code and VASP agreed within 0.05 eV on a centre and 1 point on a share nine times in ten, but another choice of orbitals often changes a share by 10 to 60% of itself, and typically moves a centre by 0.1 eV, or by 0.3 for an early metal's d and 0.7 for a metal's p."}, "notes": ["Our DFT code projects the states on free atoms' orbitals, made orthogonal by Löwdin's method, and our own script averages over energy, so counts and shares are approximate.", "A shell's centre is the mean energy of the middle 80% of its filled states, over all its element's atoms, and its marks are the means around their 10% and 90% points. Its count includes its share of the bonds, so a formally empty shell has one too.", "What a shell has below the lowest energy that is counted, as in the 2s bands of N, O and F, is left out, so its count can be short.", "Energies are from the valence-band top, and states are counted down to −12 eV. A shell may have gaps between its marks, so its centre is a mean and needn't be a level. Weight in a distant band can pull a mark far out, and the centre too.", "The shares of the highest filled and the lowest empty state are means over any states that are degenerate with them. Those within 0.3 eV can differ, since a flatter band nearby can outweigh that state.", "The rest of the states lies in shells that aren't named, such as most elements' outer s, or in no orbital, as between the atoms. At the lowest empty state it is so large that the named shells are a poor description. Most metals' empty p shells aren't projected on, so their neighbours' counts and shares take in part of that weight.", "These states are calculated without spin–orbit coupling, which would split Br 4p.", "The remaining notes are on the crystal's structure and ground state.", "The gap in r²SCAN+rVV10 is typically 20 to 30% too narrow, by our tests."], "structure": {"cell": {"a": 8.743, "b": 7.657, "c": 6.104, "beta": 93.07}, "sites": [["Li", "4g", 0, 0.1913, 0], ["S", "4i", 0.2931, 0, 0.2057], ["Br", "4i", 0.2751, 0, 0.5668], ["O", "4i", 0.1329, 0, 0.1203], ["O", "8j", 0.1279, 0.3405, 0.8425]], "relaxed_in": "r²SCAN+rVV10", "starting_structure": "a calculated one from the Open Quantum Materials Database"}, "values": {"filled_shells": {"S 3p": {"electrons_per_atom": 1.5, "centre_eV": -6.53, "lower_mark_eV": -7.1, "upper_mark_eV": -5.0}, "Br 4p": {"electrons_per_atom": 5.1, "centre_eV": -1.05, "lower_mark_eV": -4.0, "upper_mark_eV": -0.2}, "O 2p": {"electrons_per_atom": 4.9, "centre_eV": -3.38, "lower_mark_eV": -7.0, "upper_mark_eV": -0.9}}, "shares_within_0.3_eV_of_the_valence_band_top_percent": {"Br 4p": 88, "O 2p": 11}, "shares_within_0.3_eV_of_the_conduction_band_bottom_percent": {"Br 4p": 35, "O 2p": 15, "S 3p": 13, "the rest": 37}, "shares_of_the_highest_filled_state_percent": {"Br 4p": 86, "O 2p": 14}, "shares_of_the_lowest_empty_state_percent": {"Br 4p": 34, "O 2p": 12, "S 3p": 10, "the rest": 44}}, "ground_state": {"method": "r²SCAN+rVV10", "program": "our DFT code", "energy_above_hull_meV_per_atom": 23, "magnetic_order": "none"}, "run_times": {"this_property": ["Our DFT code, r²SCAN+rVV10 single point with density of states (12 atoms, 100 k-points, 900-point k-mesh for the density of states): 19 s on 16 vCPUs (Intel Xeon)."]}}